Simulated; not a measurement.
{"reaction": "MgCl(SH) → MgCl + SH", "what": "Loss of SH from chloro(sulfanyl)magnesium as a radical, in the gas", "ligands": {"SH": "sulfanyl"}, "about": "Each species is calculated as one uncharged molecule in vacuum, in its lowest form found, whatever its form in a real solid, liquid or vapour. Molecules are chosen to fill series, and some have never been made.", "series": ["Loss of SH from MCl(SH) as a radical, in the gas", "Loss of X from MgClX as a radical, in the gas", "Loss of SH from Mg(SH)Z as a radical, in the gas"], "method": {"program": "The DFT code, in Gaussian basis sets, with all electrons and scalar relativity (X2C).", "structures": "Shapes, conformers and spins were searched with the learned potential OrbMol-v2. The lowest few of each spin were then relaxed in PBE0-D3(BJ), which also gave the harmonic vibrations. That used x2c-TZVPPall on C and H, and the energies' basis on other atoms.", "energies": "Single points on those structures, each with a search for lower electronic states, in x2c-TZVPPall (quadruple zeta from K on) with added diffuse functions, and with no counterpoise correction. Open shells are unrestricted, and so is a singlet where that lowers it. Each species has the spin that is lowest in ωB97M-V, which is the main method. ωB97M(2) is a double hybrid.", "CCSD(T)": "On restricted Hartree–Fock orbitals, in x2c-TZVPPall, plus MP2's change on going to x2c-QZVPPall with added diffuse functions. Hf to Hg instead have cc-pwCVTZ-PP and cc-pwCVQZ-PP, with core potentials. The valence is correlated, with any shells just under it, and the rest is frozen. It isn't extrapolated to a complete basis.", "thermal_terms": "An ideal gas at 1 bar, of rigid rotors with PBE0-D3(BJ)'s unscaled harmonic vibrations. The entropy of modes under about 100 cm⁻¹ is damped by Grimme's formula. Only one conformer counts, so entropies and free energies of floppy molecules are rough. All the methods share these terms, and the spin–orbit shift.", "charges_and_bond_orders": "Intrinsic charges and spin populations come from the DFT code's own form of intrinsic atomic orbitals, and bond orders are Wiberg–Mayer indices in similar orbitals.", "spin_orbit_coupling": "Only degenerate radicals' first-order lowering is counted, from their PBE0 orbitals, or for a free atom from the DFT code's built-in PBE atom."}, "check_against_measurements": "This reaction counts as unchecked, as the check had too few cases like it. On 36 measured main-group bond enthalpies (nearly all to H, halogens or alkyls, and none of them to Ga or In), ωB97M-V is off by a mean of 10 kJ/mol (3.1%), and passes the marks that were set beforehand.", "check_of_the_search": "Of 139 random reactions that were searched again, with 2.5 times the effort and other random starts, 0 of 263 species and 2 of 32 saddles came out over 4 kJ/mol lower. The largest fall in a barrier was 41 kJ/mol (13%). The reaction enthalpies moved by a mean of 0.1 kJ/mol (0.04%). That leaves out 1 whose repeat hadn't ended.", "products_less_reactants": {"enthalpy_at_298_K_kJ_per_mol": {"ωB97M-V": 351.9, "PBE0-D3(BJ)": 334.3, "r²SCAN-D4": 334.8, "ωB97M(2)": 334.0, "CCSD(T)": 343.0}, "agreement": "The 5 values agree on its sign. They span 18 kJ/mol, or 5% of ωB97M-V's.", "its_parts_kJ_per_mol": {"ωB97M-V electronic energy": 358.4, "spin–orbit shift": -2.3, "PBE0-D3(BJ) zero-point energy": -7.1, "heating to 298 K": 2.9}, "PBE0-D3(BJ)_entropy_at_298_K_J_per_mol_K": 128, "ωB97M-V_Gibbs_energy_at_1_bar_kJ_per_mol": {"298 K": 314, "500 K": 287, "700 K": 260}, "D3(BJ)_dispersion's_part_of_PBE0's_value_kJ_per_mol": 3.3}, "the_broken_bond_in_PBE0-D3(BJ)": {"ligand": "SH", "distances_Å": {"Mg–S": 2.276}, "bond_order": 0.51, "relaxed_force_constant_N_per_m": 171, "ligand's_intrinsic_charge_e": -0.72, "ligand's_Bader_charge_e": -0.79, "electronic_energy_to_part_the_unrelaxed_fragments_kJ_per_mol": 340, "their_relaxation_afterwards_kJ_per_mol": {"the rest": -1, "the ligand": 0}}, "ceilings_on_the_rate": {"method": "A rough ceiling, as no path was searched: the equilibrium constant, times the rate at which the two products would rejoin if every collision of hard spheres 5 Å across did so, and at most kT/h. A barrier to rejoining, a change of spin or the need to line up makes the real rate lower, perhaps by powers of ten. It's the forward rate alone, in the high-pressure limit, so a small molecule at a reactor's pressure can be far slower, and a surface far faster. The rates aren't checked against measurements, and an error of 10 kJ/mol changes one 8-fold at 300 °C. The methods share their entropies, whose error can be tenfold too, and isn't in the spread.", "200 °C": {"log10_of_the_rate_per_s": {"ωB97M-V": -22.2, "PBE0-D3(BJ)": -20.2, "r²SCAN-D4": -20.3, "ωB97M(2)": -20.2, "CCSD(T)": -21.2}, "spread_across_methods_in_powers_of_ten": 2.0, "in_ωB97M-V": {"set_by": "the products' parting", "ΔH_kJ_per_mol": 352, "log10_of_the_prefactor_of_exp(−ΔH/RT)_per_s": 16.7}}, "300 °C": {"log10_of_the_rate_per_s": {"ωB97M-V": -15.4, "PBE0-D3(BJ)": -13.8, "r²SCAN-D4": -13.8, "ωB97M(2)": -13.8, "CCSD(T)": -14.6}, "spread_across_methods_in_powers_of_ten": 1.6, "in_ωB97M-V": {"set_by": "the products' parting", "ΔH_kJ_per_mol": 351, "log10_of_the_prefactor_of_exp(−ΔH/RT)_per_s": 16.6}}, "400 °C": {"log10_of_the_rate_per_s": {"ωB97M-V": -10.6, "PBE0-D3(BJ)": -9.3, "r²SCAN-D4": -9.3, "ωB97M(2)": -9.3, "CCSD(T)": -9.9}, "spread_across_methods_in_powers_of_ten": 1.4, "in_ωB97M-V": {"set_by": "the products' parting", "ΔH_kJ_per_mol": 351, "log10_of_the_prefactor_of_exp(−ΔH/RT)_per_s": 16.6}}}, "species": [{"species": "MgCl(SH)", "name": "chloro(sulfanyl)magnesium", "formula": "HClMgS", "spin": "singlet", "starts_relaxed": {"by the learned potential": 24, "by DFT, until clearly higher": 3}, "in_PBE0-D3(BJ)": {"bonds_to_the_centre": [{"ligand": "Cl", "count": 1, "distances_Å": {"Mg–Cl": 2.176}, "bond_order": 0.36, "relaxed_force_constant_N_per_m": 203, "ligand's_intrinsic_charge_e": -0.81}, {"ligand": "SH", "count": 1, "distances_Å": {"Mg–S": 2.276}, "bond_order": 0.51, "relaxed_force_constant_N_per_m": 171, "ligand's_intrinsic_charge_e": -0.72}], "angles_degrees": {"Cl–Mg–S": [179]}, "centre's_charge_e": {"intrinsic": 1.53, "Bader": 1.65}, "dipole_moment_D": 0.87, "highest_filled_level_eV": -7.47, "orbital_gap_eV": 5.79, "zero_point_energy_kJ_per_mol": 26.0, "entropy_at_298_K_J_per_mol_K": 301, "strongest_harmonic_infrared_bands_[cm⁻¹,km/mol]": [[109, 45], [539, 5], [592, 138], [2694, 2]], "atoms_Å": "Mg 0.000 0.000 0.000; Cl 0.982 -1.828 -0.656; S -1.036 1.915 0.666; H -0.562 1.796 1.919"}}, {"species": "MgCl", "name": "magnesium monochloride", "formula": "ClMg", "spin": "doublet", "⟨S²⟩_in_ωB97M-V": 0.751, "starts_relaxed": {"by the learned potential": 8, "by DFT, until clearly higher": 1}, "in_PBE0-D3(BJ)": {"bonds_to_the_centre": [{"ligand": "Cl", "count": 1, "distances_Å": {"Mg–Cl": 2.211}, "bond_order": 0.33, "relaxed_force_constant_N_per_m": 173, "ligand's_intrinsic_charge_e": -0.87}], "centre's_charge_e": {"intrinsic": 0.87, "Bader": 0.87}, "centre's_intrinsic_spin_population": 0.88, "dipole_moment_D": 3.41, "highest_filled_level_eV": -5.79, "orbital_gap_eV": 2.95, "zero_point_energy_kJ_per_mol": 2.7, "entropy_at_298_K_J_per_mol_K": 234, "strongest_harmonic_infrared_bands_[cm⁻¹,km/mol]": [[452, 73]], "atoms_Å": "Mg 0.000 0.000 0.000; Cl 0.024 0.766 2.074"}}, {"species": "SH", "name": "sulfanyl radical", "formula": "HS", "smiles": "[SH]", "spin": "doublet", "⟨S²⟩_in_ωB97M-V": 0.753}], "run_times": ["search over shapes, conformers and spins, with the learned potential OrbMol-v2, 3 runs (2 to 4 atoms): 11 to 19 s each on 4 vCPUs (AMD EPYC).", "PBE0-D3(BJ) relaxations and vibrations, in the DFT code, 3 runs (2 to 4 atoms): 5 to 57 s each on 4 vCPUs (AMD EPYC).", "single points in four functionals, with PBE0's charges and bond orders, in the DFT code, 3 runs (2 to 4 atoms): 8 to 24 s each on 4 vCPUs (AMD EPYC).", "CCSD(T) in a triple-zeta basis, and MP2 in a quadruple-zeta one, in the DFT code, 3 runs (2 to 4 atoms): 4 to 11 s each on 4 vCPUs (AMD EPYC).", "PBE0-D3(BJ) single points of the two unrelaxed fragments, in the DFT code (2 atoms): 7 s on 4 vCPUs (AMD EPYC)."]}